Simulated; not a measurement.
{"formula": "AgPdTe2", "space_group": "Pmma", "property": "Bader charges", "method": {"name": "r²SCAN, with Bader's analysis of the density", "program": "our DFT code", "known_error": "In our tests on over 100 crystals, our DFT code's and VASP's mean charges of an element differed by 0.01 e in the median, and by about 0.3 e at most, in perchlorates, where our DFT code's match a calculation with all the electrons."}, "notes": ["Sites are numbered by element in the order of the structure's list, and are given only where an element's atoms differ by 0.05 e or more.", "A Bader charge is not an oxidation state: in a salt it's usually smaller, and in an alloy it also counts how the atoms share the space.", "Our own script averages the atoms' charges, and gives any maximum of the density on a bond between two like atoms of a non-metal or metalloid to those atoms.", "Electrons between the atoms, as in an electride, count as an atom's unless the density has a maximum there.", "The values leave out spin–orbit coupling."], "structure": {"cell": {"a": 5.806, "b": 4.276, "c": 7.571}, "sites": [["Ag", "2a", 0, 0, 0], ["Pd", "2d", 0, 0.5, 0.5], ["Te", "2e", 0.25, 0, 0.3541], ["Te", "2f", 0.25, 0.5, 0.8122]], "relaxed_in": "r²SCAN", "starting_structure": "a calculated one from the Alexandria database"}, "values": {"mean_charges_e": {"Ag": 0.17, "Pd": -0.09, "Te": -0.04}, "charges_of_unlike_sites_e": {"Te1": 0.04, "Te2": -0.13}, "mean_basin_volumes_Å3": {"Ag": 19.2, "Pd": 17.8, "Te": 28.5}}, "ground_state": {"method": "r²SCAN", "program": "our DFT code", "energy_above_hull_meV_per_atom": 64, "magnetic_order": "none"}, "run_times": {"this_property": ["Our DFT code, r²SCAN single point with Bader charges (8 atoms, 480 k-points): 27 s on 4 vCPUs (AMD EPYC)."]}}